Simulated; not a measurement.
{"formula": "Hf2Ni2Bi", "space_group": "P4/mbm", "property": "relaxed structure and formation energy", "method": {"name": "r²SCAN", "program": "dft", "known_error": "On compounds other than oxides and halides in our tests, it missed measured formation enthalpies by 0.06 eV per atom and volumes by 1.6% on average. Its competing phases and elements may have used any of our builds. Put on one zero, their energies agreed within 0.13 meV per atom in nine of ten, but about one magnetic run in fifty ended in another state."}, "notes": ["A learned potential took the relaxation's first steps, and DFT finished it. No distortion of lower symmetry was looked for, except any that an order of spins or orbitals brings, so the crystal may be unstable against one.", "The values with spin–orbit coupling rest on a further run, with no atom moved. All the others leave it out. In our tests on four compounds of Pb, formation energies lay 0.12 eV per atom below measured enthalpies on average without the coupling, and 0.03 below with it.", "The hull is built from a list of measured and predicted phases of these elements, in the same method. Most of those were relaxed by a learned potential and then loosely by DFT, which in a few left the potential's cell as it was.", "In our tests the cohesive energies of 22 transition metals missed by 0.4 eV per atom on average, and a compound carries its elements' errors in proportion.", "Without spin–orbit coupling, which lowers free atoms of Tl, Pb, Bi and Po, the cohesive energy is too high.", "The states at the Fermi level are averaged over about 0.1 eV.", "The formation energy is relative to hcp Hf, ferromagnetic fcc Ni and rhombohedral Bi.", "Our list of phases has no other structure of this formula, so none was compared."], "structure": {"cell": {"a": 6.906, "c": 3.662}, "sites": [["Hf", "4g", 0.1617, 0.6617, 0], ["Ni", "4h", 0.3765, 0.8765, 0.5], ["Bi", "2b", 0, 0, 0.5]], "relaxed_in": "r²SCAN", "before_relaxation": {"source": "a calculated one from the Alexandria database", "space_group": "P4/mbm", "cell": {"a": 7.028, "c": 3.62}, "sites": [["Hf", "4g", 0.1609, 0.6609, 0], ["Ni", "4h", 0.3768, 0.8768, 0.5], ["Bi", "2b", 0, 0, 0.5]]}}, "values": {"formation_energy_eV_per_atom": -0.369, "energy_above_hull_meV_per_atom": 67, "cohesive_energy_eV_per_atom": 5.23, "band_gap_eV": 0.0, "states_at_fermi_level_per_eV_per_atom": 0.34, "unenhanced_sommerfeld_coefficient_mJ_per_K2_per_mol_of_atoms": 0.8, "density_g_per_cm3": 13.0, "volume_Å3_per_atom": 17.46, "magnetic_order": "none", "formation_energy_with_spin_orbit_eV_per_atom": -0.343, "band_gap_with_spin_orbit_eV": 0.0, "states_at_fermi_level_with_spin_orbit_per_eV_per_atom": 0.34, "dimensions_of_bonding": 3, "is_polar": false, "nearest_neighbours_Å": {"Ni–Ni": 2.41, "Hf–Ni": 2.7, "Ni–Bi": 2.74}, "neighbours": {"Hf": "6 Ni (4 at 2.70 and 2 at 2.78 Å), 7 Hf (1 at 3.16 and 6 at 3.66 Å) and 4 Bi at 3.17 Å", "Ni": "1 Ni at 2.41 Å, 6 Hf (4 at 2.70 and 2 at 2.78 Å) and 2 Bi at 2.74 Å", "Bi": "4 Ni at 2.74 Å and 8 Hf at 3.17 Å [distorted cuboctahedron]"}, "shortest_distances_of_other_pairs_Å": {"Bi–Bi": 3.66}, "lowest_mixture_of_other_formulas": [{"formula": "HfNiBi", "space_group": "Pmma", "share_of_atoms": 0.6, "formation_energy_eV_per_atom": -0.393, "structure_is_from": "Alexandria"}, {"formula": "HfNi", "space_group": "Cmcm", "share_of_atoms": 0.4, "formation_energy_eV_per_atom": -0.5, "structure_is_from": "the Materials Project"}], "energy_above_that_mixture_meV_per_atom": 67}, "notes_on_the_results": {"notes": ["No lower state came from starting with parallel spins."]}, "run_times": {"relaxation_and_ground_state": ["The learned potential PET-OMat, first guess at the structure, which DFT may not use (10 atoms): 10 s on 4 vCPUs (AMD EPYC).", "r²SCAN single point, 5 runs (10 atoms): from 21 s (180 k-points, light settings) to 47 s (504 k-points) on 4 vCPUs (Intel Xeon), summing to 2.7 min.", "r²SCAN relaxation (10 atoms, 216 k-points, 6 steps): 61 s on 4 vCPUs (Intel Xeon).", "r²SCAN single point with band energies (10 atoms, 252 k-points, bands at 138 k-points): 11 s on 16 vCPUs (Intel Xeon).", "r²SCAN single point with density of states (10 atoms, 108 k-points, 864-point k-mesh for the density of states): 41 s on 4 vCPUs (Intel Xeon).", "r²SCAN+SOC single point with density of states (10 atoms, 108 k-points, 864-point k-mesh for the density of states): 37 s on 16 vCPUs (Intel Xeon).", "Together these used 31 vCPU-minutes."]}}